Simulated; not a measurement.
{"formula": "C7H7N3", "space_group": "Pca2_1", "property": "Bader charges", "method": {"name": "r²SCAN+rVV10, with Bader's analysis of the density", "program": "our DFT code", "known_error": "In our tests on over 100 crystals, our DFT code's and VASP's mean charges of an element differed by 0.01 e in the median, and by about 0.3 e at most, in perchlorates, where our DFT code's match a calculation with all the electrons."}, "notes": ["Sites are numbered by element in the order of the structure's list, and are given only where an element's atoms differ by 0.05 e or more.", "A Bader charge is not an oxidation state: in a salt it's usually smaller, and in an alloy it also counts how the atoms share the space.", "Our own script averages the atoms' charges, and gives any maximum of the density on a bond between two like atoms of a non-metal or metalloid to those atoms.", "The remaining notes are on the crystal's structure and ground state.", "In a crystal of molecules, the gap in r²SCAN+rVV10 was typically 35 to 45% narrower than by G₀W₀ in our tests."], "structure": {"cell": {"a": 17.129, "b": 4.69, "c": 7.909}, "sites": [["C", "4a", 0.068, 0.1181, 0], ["C", "4a", 0.0846, 0.339, 0.1178], ["C", "4a", 0.1295, -0.0052, 0.9088], ["C", "4a", 0.161, 0.4303, 0.1365], ["C", "4a", 0.2056, 0.0858, 0.9287], ["C", "4a", 0.2016, 0.4128, 0.5594], ["C", "4a", 0.2218, 0.3073, 0.0422], ["H", "4a", 0.0153, 0.148, 0.403], ["H", "4a", 0.0272, 0.5199, 0.6563], ["H", "4a", 0.0392, 0.6254, 0.2846], ["H", "4a", 0.0485, 0.9228, 0.5589], ["H", "4a", 0.1169, 0.8208, 0.8229], ["H", "4a", 0.1734, 0.6033, 0.2231], ["H", "4a", 0.2524, -0.0111, 0.8569], ["N", "4a", 0.0075, 0.9649, 0.4707], ["N", "4a", 0.0245, 0.4491, 0.217], ["N", "4a", 0.1388, 0.5035, 0.5711]], "relaxed_in": "r²SCAN+rVV10", "starting_structure": "a measured one from the Crystallography Open Database"}, "values": {"mean_charges_e": {"C": 0.27, "H": 0.28, "N": -1.29}, "charges_of_unlike_sites_e": {"C1": 0.47, "C2": 0.43, "C3": -0.01, "C4": 0.0, "C5": -0.01, "C6": 0.9, "C7": 0.1, "H1": 0.47, "H2": 0.45, "H3": 0.43, "H4": 0.43, "H5": 0.07, "H6": 0.06, "H7": 0.06, "N1": -1.28, "N2": -1.25, "N3": -1.35}, "mean_basin_volumes_Å3": {"C": 10.1, "H": 4.8, "N": 17.5}}, "ground_state": {"method": "r²SCAN+rVV10", "program": "our DFT code", "energy_above_hull_meV_per_atom": 174, "magnetic_order": "none"}, "notes_on_the_results": {"notes": ["The remaining notes are on the crystal's structure and ground state.", "Its volume ends 6% smaller and its cell's c ends 8% shorter than in the measured structure from which it began. The calculation leaves out thermal and zero-point expansion."]}, "run_times": {"this_property": ["Our DFT code, r²SCAN+rVV10 single point with Bader charges (68 atoms, 64 k-points): 35 s on 16 vCPUs (AMD EPYC)."]}}